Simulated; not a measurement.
{"formula": "RhIrBr6", "space_group": "C2", "property": "band gap", "method": {"name": "HSE06, without phonons or spin–orbit coupling, but for the values that name the coupling", "program": "dft", "known_error": "In our tests on 13 compounds of Ru, Rh or Os without moments, to which it gave under 2.3 eV, HSE06's gap was always wider than the measured one, by 0.35 eV on average."}, "notes": ["HSE06's band edges were sought on its k-mesh, at points where the ground state's bands lie at or near their edges, and where its own levels pointed to a narrower gap. So a place that symmetry doesn't fix is usually taken from those bands, and is only rough.", "The change that spin–orbit coupling makes to the gap is from HSE06 made self-consistent with it.", "Coordinates of k are in the reciprocal axes of the conventional cell."], "structure": {"cell": {"a": 6.321, "b": 10.953, "c": 6.327, "beta": 108.29}, "sites": [["Rh", "2a", 0, 0, 0], ["Ir", "2a", 0, 0.3332, 0], ["Br", "4c", 0.2235, 0.1667, 0.2342], ["Br", "4c", 0.2471, 0.492, 0.2321], ["Br", "4c", 0.2473, 0.8412, 0.2321]], "relaxed_in": "r²SCAN+rVV10", "starting_structure": "a calculated one from the Open Quantum Materials Database"}, "values": {"band_gap_eV": 2.32, "gap_type": "indirect", "valence_top_at": "zone-boundary point k = (0, 1, 0)", "conduction_bottom_at": "near k = (0.1, 1, 0.4)", "least_direct_gap_eV": 2.45, "least_direct_gap_at": "zone-boundary point k = (0.5, 0.5, 0)", "band_gap_with_spin_orbit_eV": 2.24, "least_direct_gap_with_spin_orbit_eV": 2.34}, "ground_state": {"method": "r²SCAN+rVV10", "program": "dft", "energy_above_hull_meV_per_atom": 0, "band_gap_eV": 1.33, "band_gap_with_spin_orbit_eV": 1.25, "magnetic_order": "none"}, "run_times": {"this_property": ["HSE06 single point with band energies, 2 runs (8 atoms): 12 s (80 k-points, bands at 6 k-points) and 20 s (3×3×3 k-mesh, bands at 3 k-points) on 16 vCPUs.", "HSE06+SOC single point with band energies (8 atoms, 3×3×3 k-mesh, bands at 3 k-points): 2.4 min on 16 vCPUs (Intel Xeon).", "Together these used 47 vCPU-minutes."]}}